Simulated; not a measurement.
{"material": "amorphous Al₂Zn₂O₅ on GaN", "family": "amorphous insulators on GaN and silicon carbide", "design": {"channel": "GaN", "host": "Zn", "guest": "Al", "share": 0.5, "nitrogen": 0}, "what": "one periodic stack of amorphous Al₂Zn₂O₅ and GaN(0001), with two interfaces", "formula": "Al30Ga120Zn30H18N120O84", "method": "Quenched from the melt with the learned potential PET-MAD, and partly relaxed in r²SCAN with the channel's inner planes held. The barriers use this stack's line-up, HSE06 edges for the channel, and dielectric-dependent PBE0 edges for the vibrating glass. The channel is two mirrored halves, whose backs are capped with hydrogen and face each other across a gap.", "check_against_measurements": {"summary": "Barriers for holes were compared with 18 photoemission values from three groups, mostly of simple oxides on GaN. A change of insulator within one group's values was 0.63 eV off, against 1.03 eV for predicting no change, but among the metal oxides alone it was hardly better than predicting no change. Barriers for electrons failed the same check (1.6 eV off, no better than no change), and oxynitrides, the interface's own dipole and the other properties are unchecked.", "properties": {"barrier for holes": {"bar": "missed, with an error in a change of 0.63 eV, where 0.5 was allowed and predicting no change gives 1.03", "least_change_taken_as_resolved": "0.65 eV"}}, "failed": {"barrier for electrons": "an error in a change of 1.63 eV, against a bar of 0.50 and 1.60 for predicting no change"}}, "known_limit": "Against 12 measured cases on GaN and SiC, ten of this method's conduction edges were within about 0.8 eV, as often high as low. MgO's was about 3 eV too low, and that of an oxide of Al and Ti 1.5 eV too high. So a change in the barrier for electrons between insulators was no better than predicting none.", "caveats": ["By our own rule, a cell is partly crystallised if its cations' strongest Bragg peak is over half a perfect crystal's. Glassy ones have 0.15 to 0.4 of it, and some lie between.", "The hybrid's gaps of these glasses can miss those of real films by about 2 eV either way. Silica's is 9.9 eV against a measured 8.9 (Afanas'ev and Stesmans, 2000), and MgO's barriers on GaN are 2.3 eV for holes and 0.1 for electrons, against a measured 1.2 and 2.8 (Supardan and colleagues, 2019)."], "against_photoemission": "This very pair wasn't compared. In the check's Al₂O₃ on GaN, the insulator's conduction edge over the channel's valence edge is 0.13 eV above the median of 3 series of measurements (whose values span 0.8 eV), and the barrier for holes is within 0.1 eV of the median of 2 series of measurements (whose values span 0.8 eV). In the check's Al₀.₆₄Ti₀.₃₆O₁.₆₈ on GaN, the insulator's conduction edge over the channel's valence edge is 1.55 eV above one group's measured value, and the barrier for holes is 0.66 eV above one group's measured value. In the check's ZnO on GaN, the barrier for holes is 0.71 eV below one group's measured value. This design may miss by another amount.", "quench_ps": 13.8, "partly_crystallised": false, "strongest_bragg_peak_of_the_cations": 0.192, "barriers_ev": {"electrons": 1.125, "holes": 1.021}, "r2scan_gap_at_one_k_point_ev": 1.982, "largest_force_left_ev_angstrom": 0.042, "structure_from_learned_potential": {"lattice_angstrom": [[9.567, 5.524, 0.0], [-9.567, 5.524, 0.0], [0.0, 0.0, 47.999]], "sites_fractional": [["Ga", 0.0021, 0.5034, 0.5838], ["Ga", 0.1652, 0.8377, 0.5833], ["Ga", 0.0021, 0.0034, 0.5844], ["Ga", 0.1659, 0.3338, 0.5842], ["Ga", 0.3394, 0.6729, 0.5854], ["Ga", 0.3356, 0.1711, 0.5838], ["Ga", 0.4989, 0.5011, 0.5881], ["Ga", 0.6744, 0.8405, 0.5819], ["Ga", 0.506, 0.0035, 0.5859], ["Ga", 0.6671, 0.3304, 0.5844], ["Ga", 0.8325, 0.6635, 0.5834], ["Ga", 0.835, 0.173, 0.5828], ["N", 0.1711, 0.6722, 0.5714], ["N", 0.3373, 0.0033, 0.5722], ["N", 0.168, 0.1682, 0.5708], ["N", 0.3359, 0.5031, 0.5729], ["N", 0.5038, 0.8375, 0.5712], ["N", 0.5028, 0.34, 0.5722], ["N", 0.6626, 0.6647, 0.572], ["N", 0.8405, 0.0082, 0.5701], ["N", 0.6663, 0.1656, 0.57], ["N", 0.834, 0.4979, 0.5705], ["N", 0.9978, 0.8348, 0.5707], ["N", 0.0037, 0.3381, 0.5705], ["Ga", 0.1674, 0.6671, 0.5306], ["Ga", 0.3347, 0.0007, 0.5308], ["Ga", 0.1665, 0.1666, 0.5303], ["Ga", 0.3345, 0.5007, 0.5312], ["Ga", 0.4999, 0.8342, 0.5305], ["Ga", 0.5007, 0.3351, 0.531], ["Ga", 0.6652, 0.6652, 0.5308], ["Ga", 0.8348, 0.0014, 0.5299], ["Ga", 0.6662, 0.1662, 0.53], ["Ga", 0.8334, 0.4992, 0.5302], ["Ga", 0.9997, 0.8337, 0.5302], ["Ga", 0.0006, 0.3339, 0.5301], ["N", 0.0, 0.5, 0.5171], ["N", 0.1667, 0.8333, 0.5171], ["N", 0.0, 0.0, 0.5171], ["N", 0.1667, 0.3333, 0.5171], ["N", 0.3333, 0.6667, 0.5171], ["N", 0.3333, 0.1667, 0.5171], ["N", 0.5, 0.5, 0.5171], ["N", 0.6667, 0.8333, 0.5171], ["N", 0.5, 0.0, 0.5171], ["N", 0.6667, 0.3333, 0.5171], ["N", 0.8333, 0.6667, 0.5171], ["N", 0.8333, 0.1667, 0.5171], ["Ga", 0.0, 0.5, 0.4763], ["Ga", 0.1667, 0.8333, 0.4763], ["Ga", 0.0, 0.0, 0.4763], ["Ga", 0.1667, 0.3333, 0.4763], ["Ga", 0.3333, 0.6667, 0.4763], ["Ga", 0.3333, 0.1667, 0.4763], ["Ga", 0.5, 0.5, 0.4763], ["Ga", 0.6667, 0.8333, 0.4763], ["Ga", 0.5, 0.0, 0.4763], ["Ga", 0.6667, 0.3333, 0.4763], ["Ga", 0.8333, 0.6667, 0.4763], ["Ga", 0.8333, 0.1667, 0.4763], ["N", 0.1667, 0.6667, 0.463], ["N", 0.3333, 1.0, 0.463], ["N", 0.1667, 0.1667, 0.463], ["N", 0.3333, 0.5, 0.463], ["N", 0.5, 0.8333, 0.463], ["N", 0.5, 0.3333, 0.463], ["N", 0.6667, 0.6667, 0.463], ["N", 0.8333, 1.0, 0.463], ["N", 0.6667, 0.1667, 0.463], ["N", 0.8333, 0.5, 0.463], ["N", 0.0, 0.8333, 0.463], ["N", 1.0, 0.3333, 0.463], ["Ga", 0.1667, 0.6667, 0.4222], ["Ga", 0.3333, 1.0, 0.4222], ["Ga", 0.1667, 0.1667, 0.4222], ["Ga", 0.3333, 0.5, 0.4222], ["Ga", 0.5, 0.8333, 0.4222], ["Ga", 0.5, 0.3333, 0.4222], ["Ga", 0.6667, 0.6667, 0.4222], ["Ga", 0.8333, 1.0, 0.4222], ["Ga", 0.6667, 0.1667, 0.4222], ["Ga", 0.8333, 0.5, 0.4222], ["Ga", 0.0, 0.8333, 0.4222], ["Ga", 1.0, 0.3333, 0.4222], ["N", 0.0, 0.5, 0.4089], ["N", 0.1667, 0.8333, 0.4089], ["N", 0.0, 0.0, 0.4089], ["N", 0.1667, 0.3333, 0.4089], ["N", 0.3333, 0.6667, 0.4089], ["N", 0.3333, 0.1667, 0.4089], ["N", 0.5, 0.5, 0.4089], ["N", 0.6667, 0.8333, 0.4089], ["N", 0.5, 0.0, 0.4089], ["N", 0.6667, 0.3333, 0.4089], ["N", 0.8333, 0.6667, 0.4089], ["N", 0.8333, 0.1667, 0.4089], ["Ga", 0.0, 0.5, 0.3681], ["Ga", 0.1667, 0.8333, 0.3681], ["Ga", 0.0, 0.0, 0.3681], ["Ga", 0.1667, 0.3333, 0.3681], ["Ga", 0.3333, 0.6667, 0.3681], ["Ga", 0.3333, 0.1667, 0.3681], ["Ga", 0.5, 0.5, 0.3681], ["Ga", 0.6667, 0.8333, 0.3681], ["Ga", 0.5, 0.0, 0.3681], ["Ga", 0.6667, 0.3333, 0.3681], ["Ga", 0.8333, 0.6667, 0.3681], ["Ga", 0.8333, 0.1667, 0.3681], ["N", 0.1667, 0.6667, 0.3548], ["N", 0.3333, 1.0, 0.3548], ["N", 0.1667, 0.1667, 0.3548], ["N", 0.3333, 0.5, 0.3548], ["N", 0.5, 0.8333, 0.3548], ["N", 0.5, 0.3333, 0.3548], ["N", 0.6667, 0.6667, 0.3548], ["N", 0.8333, 1.0, 0.3548], ["N", 0.6667, 0.1667, 0.3548], ["N", 0.8333, 0.5, 0.3548], ["N", 0.0, 0.8333, 0.3548], ["N", 1.0, 0.3333, 0.3548], ["H", 0.3333, 1.0, 0.3335], ["H", 0.1667, 0.1667, 0.3335], ["H", 0.3333, 0.5, 0.3335], ["H", 0.5, 0.8333, 0.3335], ["H", 0.6667, 0.6667, 0.3335], ["H", 0.6667, 0.1667, 0.3335], ["H", 0.8333, 0.5, 0.3335], ["H", 0.0, 0.8333, 0.3335], ["H", 1.0, 0.3333, 0.3335], ["Ga", 0.9957, 0.495, 0.0023], ["Ga", 0.1688, 0.8319, 0.0024], ["Ga", 0.0009, 0.9916, 0.9993], ["Ga", 0.1706, 0.3265, 0.0002], ["Ga", 0.3269, 0.6578, 0.9991], ["Ga", 0.3362, 0.1619, 0.0008], ["Ga", 0.4959, 0.4963, 0.9995], ["Ga", 0.669, 0.8317, 0.9993], ["Ga", 0.5043, 0.9993, 0.0019], ["Ga", 0.6654, 0.3283, 0.0009], ["Ga", 0.8339, 0.6623, 0.0001], ["Ga", 0.8382, 0.165, 0.0002], ["N", 0.1651, 0.663, 0.0138], ["N", 0.3365, 0.9974, 0.0147], ["N", 0.1669, 0.1593, 0.0134], ["N", 0.3306, 0.4957, 0.0139], ["N", 0.4966, 0.8265, 0.0121], ["N", 0.4991, 0.3308, 0.0129], ["N", 0.6663, 0.662, 0.0126], ["N", 0.8376, 0.998, 0.0129], ["N", 0.6712, 0.1644, 0.0142], ["N", 0.8296, 0.4957, 0.0144], ["N", 0.999, 0.8275, 0.0139], ["N", 0.0051, 0.3307, 0.013], ["Ga", 0.1671, 0.6662, 0.0544], ["Ga", 0.334, 0.0002, 0.0549], ["Ga", 0.1665, 0.1654, 0.0541], ["Ga", 0.333, 0.4995, 0.0542], ["Ga", 0.4994, 0.8317, 0.0536], ["Ga", 0.5001, 0.3335, 0.054], ["Ga", 0.6667, 0.6659, 0.0536], ["Ga", 0.8341, 0.9996, 0.0538], ["Ga", 0.6677, 0.1667, 0.0545], ["Ga", 0.8326, 0.4998, 0.0546], ["Ga", 0.9994, 0.8327, 0.0544], ["Ga", 0.0009, 0.3325, 0.0541], ["N", 0.0, 0.5, 0.0674], ["N", 0.1667, 0.8333, 0.0674], ["N", 0.0, 0.0, 0.0674], ["N", 0.1667, 0.3333, 0.0674], ["N", 0.3333, 0.6667, 0.0674], ["N", 0.3333, 0.1667, 0.0674], ["N", 0.5, 0.5, 0.0674], ["N", 0.6667, 0.8333, 0.0674], ["N", 0.5, 0.0, 0.0674], ["N", 0.6667, 0.3333, 0.0674], ["N", 0.8333, 0.6667, 0.0674], ["N", 0.8333, 0.1667, 0.0674], ["Ga", 0.0, 0.5, 0.1082], ["Ga", 0.1667, 0.8333, 0.1082], ["Ga", 0.0, 0.0, 0.1082], ["Ga", 0.1667, 0.3333, 0.1082], ["Ga", 0.3333, 0.6667, 0.1082], ["Ga", 0.3333, 0.1667, 0.1082], ["Ga", 0.5, 0.5, 0.1082], ["Ga", 0.6667, 0.8333, 0.1082], ["Ga", 0.5, 0.0, 0.1082], ["Ga", 0.6667, 0.3333, 0.1082], ["Ga", 0.8333, 0.6667, 0.1082], ["Ga", 0.8333, 0.1667, 0.1082], ["N", 0.1667, 0.6667, 0.1216], ["N", 0.3333, 1.0, 0.1216], ["N", 0.1667, 0.1667, 0.1216], ["N", 0.3333, 0.5, 0.1216], ["N", 0.5, 0.8333, 0.1216], ["N", 0.5, 0.3333, 0.1216], ["N", 0.6667, 0.6667, 0.1216], ["N", 0.8333, 1.0, 0.1216], ["N", 0.6667, 0.1667, 0.1216], ["N", 0.8333, 0.5, 0.1216], ["N", 0.0, 0.8333, 0.1216], ["N", 1.0, 0.3333, 0.1216], ["Ga", 0.1667, 0.6667, 0.1623], ["Ga", 0.3333, 1.0, 0.1623], ["Ga", 0.1667, 0.1667, 0.1623], ["Ga", 0.3333, 0.5, 0.1623], ["Ga", 0.5, 0.8333, 0.1623], ["Ga", 0.5, 0.3333, 0.1623], ["Ga", 0.6667, 0.6667, 0.1623], ["Ga", 0.8333, 1.0, 0.1623], ["Ga", 0.6667, 0.1667, 0.1623], ["Ga", 0.8333, 0.5, 0.1623], ["Ga", 0.0, 0.8333, 0.1623], ["Ga", 1.0, 0.3333, 0.1623], ["N", 0.0, 0.5, 0.1757], ["N", 0.1667, 0.8333, 0.1757], ["N", 0.0, 0.0, 0.1757], ["N", 0.1667, 0.3333, 0.1757], ["N", 0.3333, 0.6667, 0.1757], ["N", 0.3333, 0.1667, 0.1757], ["N", 0.5, 0.5, 0.1757], ["N", 0.6667, 0.8333, 0.1757], ["N", 0.5, 0.0, 0.1757], ["N", 0.6667, 0.3333, 0.1757], ["N", 0.8333, 0.6667, 0.1757], ["N", 0.8333, 0.1667, 0.1757], ["Ga", 0.0, 0.5, 0.2164], ["Ga", 0.1667, 0.8333, 0.2164], ["Ga", 0.0, 0.0, 0.2164], ["Ga", 0.1667, 0.3333, 0.2164], ["Ga", 0.3333, 0.6667, 0.2164], ["Ga", 0.3333, 0.1667, 0.2164], ["Ga", 0.5, 0.5, 0.2164], ["Ga", 0.6667, 0.8333, 0.2164], ["Ga", 0.5, 0.0, 0.2164], ["Ga", 0.6667, 0.3333, 0.2164], ["Ga", 0.8333, 0.6667, 0.2164], ["Ga", 0.8333, 0.1667, 0.2164], ["N", 0.1667, 0.6667, 0.2298], ["N", 0.3333, 1.0, 0.2298], ["N", 0.1667, 0.1667, 0.2298], ["N", 0.3333, 0.5, 0.2298], ["N", 0.5, 0.8333, 0.2298], ["N", 0.5, 0.3333, 0.2298], ["N", 0.6667, 0.6667, 0.2298], ["N", 0.8333, 1.0, 0.2298], ["N", 0.6667, 0.1667, 0.2298], ["N", 0.8333, 0.5, 0.2298], ["N", 0.0, 0.8333, 0.2298], ["N", 1.0, 0.3333, 0.2298], ["H", 0.3333, 1.0, 0.251], ["H", 0.1667, 0.1667, 0.251], ["H", 0.3333, 0.5, 0.251], ["H", 0.5, 0.8333, 0.251], ["H", 0.6667, 0.6667, 0.251], ["H", 0.6667, 0.1667, 0.251], ["H", 0.8333, 0.5, 0.251], ["H", 0.0, 0.8333, 0.251], ["H", 1.0, 0.3333, 0.251], ["Al", 0.0199, 0.8035, 0.9444], ["O", 0.4472, 0.7289, 0.7566], ["O", 0.8329, 0.1742, 0.9618], ["O", 0.9851, 0.5745, 0.7028], ["Zn", 0.1767, 0.6824, 0.6321], ["Al", 0.5329, 0.5542, 0.6645], ["O", 0.508, 0.0376, 0.9637], ["O", 0.6716, 0.9885, 0.7812], ["Al", 0.9401, 0.4035, 0.6919], ["O", 0.9711, 0.4901, 0.9642], ["Al", 0.1184, 0.5699, 0.9422], ["O", 0.4135, 0.5704, 0.9139], ["Al", 0.9342, 0.0518, 0.834], ["O", 0.0866, 0.8024, 0.8131], ["O", 0.7619, 0.9457, 0.7194], ["O", 0.5591, 0.2416, 0.8849], ["Zn", 0.9848, 0.8818, 0.7966], ["O", 0.8141, 0.641, 0.6207], ["O", 0.1705, 0.585, 0.7771], ["O", 0.0002, 0.8615, 0.9099], ["Al", 0.665, 0.3991, 0.8066], ["Zn", 0.798, 0.6791, 0.8928], ["Al", 0.7379, 0.3583, 0.8935], ["Al", 0.677, 0.1666, 0.9459], ["Zn", 0.416, 0.5531, 0.7383], ["O", 0.0756, 0.3744, 0.6796], ["Zn", 0.0602, 0.7059, 0.7359], ["O", 0.9512, 0.1098, 0.9198], ["O", 0.1554, 0.7401, 0.8581], ["O", 0.8028, 0.8688, 0.8271], ["O", 0.0653, 0.675, 0.9253], ["O", 0.4891, 0.3524, 0.815], ["O", 0.8406, 0.1915, 0.6213], ["O", 0.6903, 0.2875, 0.8289], ["O", 0.4554, 0.4739, 0.6312], ["Zn", 0.8796, 0.6606, 0.69], ["O", 0.3402, 0.0901, 0.7142], ["O", 0.4842, 0.7901, 0.8717], ["Al", 0.5337, 0.6746, 0.888], ["O", 0.6818, 0.8349, 0.9621], ["Zn", 0.7761, 0.4746, 0.6415], ["O", 0.882, 0.1842, 0.8294], ["O", 0.1477, 0.8347, 0.6224], ["O", 0.2801, 0.3921, 0.794], ["O", 0.9142, 0.5678, 0.7606], ["Zn", 0.1516, 0.3985, 0.7673], ["Al", 0.7245, 0.6832, 0.8359], ["O", 0.8512, 0.2638, 0.7162], ["O", 0.3404, 0.0303, 0.85], ["Zn", 0.0137, 0.351, 0.6396], ["Zn", 0.9291, 0.9361, 0.7321], ["Zn", 0.5984, 0.6598, 0.9422], ["O", 0.6692, 0.3242, 0.7752], ["O", 0.1611, 0.3193, 0.6229], ["O", 0.9278, 0.8187, 0.6672], ["O", 0.545, 0.1595, 0.6694], ["O", 0.6018, 0.3093, 0.7226], ["Zn", 0.8527, 0.0373, 0.6388], ["O", 0.7591, 0.5071, 0.9129], ["Zn", 0.7641, 0.6274, 0.7631], ["Zn", 0.6181, 0.4761, 0.7098], ["O", 0.8111, 0.3088, 0.9231], ["Al", 0.8596, 0.3284, 0.8392], ["O", 0.6797, 0.3271, 0.9626], ["O", 0.9455, 0.335, 0.7741], ["O", 0.4871, 0.5447, 0.7009], ["Zn", 0.4942, 0.2907, 0.7586], ["O", 0.5311, 0.4945, 0.7629], ["Zn", 0.2308, 0.1999, 0.7944], ["Al", 0.18, 0.1432, 0.9476], ["Al", 0.299, 0.3077, 0.6385], ["O", 0.6439, 0.0375, 0.9192], ["O", 0.3513, 0.7012, 0.6241], ["Al", 0.9479, 0.2632, 0.9304], ["O", 0.1961, 0.3012, 0.9613], ["O", 0.2792, 0.2824, 0.6755], ["O", 0.5817, 0.042, 0.7181], ["Al", 0.2523, 0.9914, 0.7452], ["Zn", 0.8161, 0.162, 0.79], ["O", 0.4638, 0.5023, 0.9622], ["Zn", 0.3927, 0.0733, 0.6434], ["Zn", 0.4638, 0.7567, 0.8323], ["O", 0.5246, 0.0125, 0.6253], ["O", 0.1869, 0.8502, 0.9636], ["O", 0.8292, 0.3543, 0.663], ["O", 0.0844, 0.1247, 0.7085], ["Zn", 0.5825, 0.9182, 0.7462], ["O", 0.0086, 0.0532, 0.8649], ["O", 0.9966, 0.995, 0.6237], ["O", 0.316, 0.1308, 0.769], ["Zn", 0.5049, 0.2073, 0.8439], ["Al", 0.033, 0.0358, 0.8986], ["Al", 0.8212, 0.4815, 0.9453], ["O", 0.0181, 0.5127, 0.6223], ["O", 0.5431, 0.6602, 0.8121], ["Zn", 0.6685, 0.7584, 0.7032], ["Al", 0.6918, 0.1877, 0.6457], ["Al", 0.5174, 0.1476, 0.7049], ["O", 0.0371, 0.9796, 0.9612], ["O", 0.8676, 0.6806, 0.8555], ["Al", 0.9942, 0.6599, 0.8385], ["O", 0.8633, 0.66, 0.9611], ["O", 0.7656, 0.6684, 0.7212], ["Al", 0.3036, 0.4759, 0.9422], ["Al", 0.2186, 0.1077, 0.6922], ["O", 0.2093, 0.1356, 0.9115], ["O", 0.2122, 0.0033, 0.665], ["O", 0.2256, 0.4038, 0.731], ["O", 0.7418, 0.5835, 0.8071], ["Zn", 0.7572, 0.9523, 0.9291], ["O", 0.6594, 0.3009, 0.6216], ["Zn", 0.492, 0.9313, 0.8959], ["O", 0.6778, 0.5277, 0.6696], ["O", 0.6072, 0.6136, 0.864], ["Al", 0.9942, 0.5085, 0.7846], ["O", 0.9565, 0.5002, 0.8206], ["O", 0.8745, 0.3923, 0.8718], ["O", 0.7013, 0.8675, 0.6195], ["O", 0.6019, 0.7385, 0.6644], ["O", 0.0769, 0.8926, 0.7342], ["O", 0.2702, 0.8467, 0.7531], ["O", 0.8422, 0.8312, 0.769], ["Al", 0.1613, 0.3083, 0.7003], ["Al", 0.7486, 0.0866, 0.7037], ["O", 0.3351, 0.9522, 0.9127], ["Zn", 0.6953, 0.8353, 0.7912], ["O", 0.2736, 0.6075, 0.9614], ["Al", 0.2521, 0.8705, 0.8317], ["Al", 0.463, 0.4846, 0.798], ["Al", 0.3433, 0.991, 0.9491], ["Zn", 0.769, 0.7598, 0.6416], ["Zn", 0.3589, 0.1217, 0.891], ["Zn", 0.5335, 0.8417, 0.6393], ["Zn", 0.7899, 0.3469, 0.7451], ["Al", 0.0669, 0.9071, 0.6438], ["O", 0.3291, 0.1823, 0.6221], ["O", 0.3263, 0.1359, 0.9616], ["O", 0.0472, 0.0753, 0.8054], ["O", 0.3544, 0.8173, 0.8109], ["O", 0.742, 0.0697, 0.6673], ["O", 0.1135, 0.4208, 0.9269], ["Al", 0.3176, 0.7501, 0.775], ["O", 0.6929, 0.7691, 0.9089], ["Zn", 0.1436, 0.7978, 0.8941]]}, "structure_after_r2scan": {"lattice_angstrom": [[9.567, 5.524, 0.0], [-9.567, 5.524, 0.0], [0.0, 0.0, 47.999]], "sites_fractional": [["Ga", 0.0016, 0.5034, 0.5838], ["Ga", 0.1636, 0.8378, 0.5835], ["Ga", 0.0006, 0.0033, 0.5845], ["Ga", 0.1642, 0.3333, 0.5843], ["Ga", 0.3383, 0.6733, 0.5855], ["Ga", 0.3344, 0.1714, 0.584], ["Ga", 0.4975, 0.5011, 0.5882], ["Ga", 0.6732, 0.8404, 0.5821], ["Ga", 0.5046, 0.0036, 0.5862], ["Ga", 0.6662, 0.3306, 0.5844], ["Ga", 0.8307, 0.6629, 0.5836], ["Ga", 0.8336, 0.1728, 0.5829], ["N", 0.1704, 0.6728, 0.5714], ["N", 0.336, 0.0035, 0.5723], ["N", 0.1668, 0.1681, 0.5707], ["N", 0.3344, 0.5029, 0.5729], ["N", 0.5029, 0.8378, 0.5712], ["N", 0.5018, 0.3401, 0.5721], ["N", 0.6616, 0.665, 0.5719], ["N", 0.8393, 0.0082, 0.5701], ["N", 0.665, 0.1655, 0.57], ["N", 0.8333, 0.498, 0.5706], ["N", 0.9962, 0.8345, 0.5708], ["N", 0.0024, 0.3377, 0.5705], ["Ga", 0.1674, 0.6674, 0.5307], ["Ga", 0.3345, 0.0007, 0.531], ["Ga", 0.1663, 0.1666, 0.5304], ["Ga", 0.3343, 0.5007, 0.5314], ["Ga", 0.4999, 0.8343, 0.5307], ["Ga", 0.5007, 0.3353, 0.5311], ["Ga", 0.665, 0.6652, 0.5309], ["Ga", 0.8349, 0.0016, 0.53], ["Ga", 0.666, 0.1661, 0.5302], ["Ga", 0.8333, 0.4993, 0.5304], ["Ga", 0.9994, 0.8337, 0.5303], ["Ga", 0.0005, 0.334, 0.5302], ["N", 0.0, 0.5, 0.5171], ["N", 0.1667, 0.8333, 0.5171], ["N", 0.0, 0.0, 0.5171], ["N", 0.1667, 0.3333, 0.5171], ["N", 0.3333, 0.6667, 0.5171], ["N", 0.3333, 0.1667, 0.5171], ["N", 0.5, 0.5, 0.5171], ["N", 0.6667, 0.8333, 0.5171], ["N", 0.5, 0.0, 0.5171], ["N", 0.6667, 0.3333, 0.5171], ["N", 0.8333, 0.6667, 0.5171], ["N", 0.8333, 0.1667, 0.5171], ["Ga", 0.0, 0.5, 0.4763], ["Ga", 0.1667, 0.8333, 0.4763], ["Ga", 0.0, 0.0, 0.4763], ["Ga", 0.1667, 0.3333, 0.4763], ["Ga", 0.3333, 0.6667, 0.4763], ["Ga", 0.3333, 0.1667, 0.4763], ["Ga", 0.5, 0.5, 0.4763], ["Ga", 0.6667, 0.8333, 0.4763], ["Ga", 0.5, 0.0, 0.4763], ["Ga", 0.6667, 0.3333, 0.4763], ["Ga", 0.8333, 0.6667, 0.4763], ["Ga", 0.8333, 0.1667, 0.4763], ["N", 0.1667, 0.6667, 0.463], ["N", 0.3333, 1.0, 0.463], ["N", 0.1667, 0.1667, 0.463], ["N", 0.3333, 0.5, 0.463], ["N", 0.5, 0.8333, 0.463], ["N", 0.5, 0.3333, 0.463], ["N", 0.6667, 0.6667, 0.463], ["N", 0.8333, 1.0, 0.463], ["N", 0.6667, 0.1667, 0.463], ["N", 0.8333, 0.5, 0.463], ["N", 0.0, 0.8333, 0.463], ["N", 1.0, 0.3333, 0.463], ["Ga", 0.1667, 0.6667, 0.4222], ["Ga", 0.3333, 1.0, 0.4222], ["Ga", 0.1667, 0.1667, 0.4222], ["Ga", 0.3333, 0.5, 0.4222], ["Ga", 0.5, 0.8333, 0.4222], ["Ga", 0.5, 0.3333, 0.4222], ["Ga", 0.6667, 0.6667, 0.4222], ["Ga", 0.8333, 1.0, 0.4222], ["Ga", 0.6667, 0.1667, 0.4222], ["Ga", 0.8333, 0.5, 0.4222], ["Ga", 0.0, 0.8333, 0.4222], ["Ga", 1.0, 0.3333, 0.4222], ["N", 0.0, 0.5, 0.4089], ["N", 0.1667, 0.8333, 0.4089], ["N", 0.0, 0.0, 0.4089], ["N", 0.1667, 0.3333, 0.4089], ["N", 0.3333, 0.6667, 0.4089], ["N", 0.3333, 0.1667, 0.4089], ["N", 0.5, 0.5, 0.4089], ["N", 0.6667, 0.8333, 0.4089], ["N", 0.5, 0.0, 0.4089], ["N", 0.6667, 0.3333, 0.4089], ["N", 0.8333, 0.6667, 0.4089], ["N", 0.8333, 0.1667, 0.4089], ["Ga", 0.0, 0.5, 0.3681], ["Ga", 0.1667, 0.8333, 0.3681], ["Ga", 0.0, 0.0, 0.3681], ["Ga", 0.1667, 0.3333, 0.3681], ["Ga", 0.3333, 0.6667, 0.3681], ["Ga", 0.3333, 0.1667, 0.3681], ["Ga", 0.5, 0.5, 0.3681], ["Ga", 0.6667, 0.8333, 0.3681], ["Ga", 0.5, 0.0, 0.3681], ["Ga", 0.6667, 0.3333, 0.3681], ["Ga", 0.8333, 0.6667, 0.3681], ["Ga", 0.8333, 0.1667, 0.3681], ["N", 0.1667, 0.6667, 0.3548], ["N", 0.3333, 1.0, 0.3548], ["N", 0.1667, 0.1667, 0.3548], ["N", 0.3333, 0.5, 0.3548], ["N", 0.5, 0.8333, 0.3548], ["N", 0.5, 0.3333, 0.3548], ["N", 0.6667, 0.6667, 0.3548], ["N", 0.8333, 1.0, 0.3548], ["N", 0.6667, 0.1667, 0.3548], ["N", 0.8333, 0.5, 0.3548], ["N", 0.0, 0.8333, 0.3548], ["N", 1.0, 0.3333, 0.3548], ["H", 0.3333, 1.0, 0.3335], ["H", 0.1667, 0.1667, 0.3335], ["H", 0.3333, 0.5, 0.3335], ["H", 0.5, 0.8333, 0.3335], ["H", 0.6667, 0.6667, 0.3335], ["H", 0.6667, 0.1667, 0.3335], ["H", 0.8333, 0.5, 0.3335], ["H", 0.0, 0.8333, 0.3335], ["H", 1.0, 0.3333, 0.3335], ["Ga", 0.9951, 0.4962, 0.0019], ["Ga", 0.1681, 0.8333, 0.0022], ["Ga", 0.0007, 0.9934, 0.9991], ["Ga", 0.1703, 0.328, 1.0], ["Ga", 0.3258, 0.6588, 0.999], ["Ga", 0.3355, 0.1633, 0.0005], ["Ga", 0.4952, 0.4982, 0.9992], ["Ga", 0.6685, 0.8333, 0.999], ["Ga", 0.5034, 0.0007, 0.0016], ["Ga", 0.6649, 0.33, 0.0007], ["Ga", 0.8337, 0.6638, 0.9999], ["Ga", 0.8371, 0.1663, 0.9999], ["N", 0.1642, 0.6643, 0.0137], ["N", 0.3359, 0.9989, 0.0146], ["N", 0.1669, 0.1609, 0.0134], ["N", 0.33, 0.4971, 0.0139], ["N", 0.496, 0.8279, 0.012], ["N", 0.4985, 0.3324, 0.0128], ["N", 0.6661, 0.6636, 0.0125], ["N", 0.8371, 0.9996, 0.0128], ["N", 0.6704, 0.1657, 0.0141], ["N", 0.8294, 0.497, 0.0144], ["N", 0.9988, 0.8292, 0.0139], ["N", 0.0045, 0.332, 0.0128], ["Ga", 0.1669, 0.6664, 0.0542], ["Ga", 0.3339, 0.0003, 0.0547], ["Ga", 0.1664, 0.1657, 0.054], ["Ga", 0.3329, 0.4997, 0.0541], ["Ga", 0.4992, 0.832, 0.0534], ["Ga", 0.4998, 0.3336, 0.0538], ["Ga", 0.6666, 0.666, 0.0534], ["Ga", 0.8341, 1.0, 0.0536], ["Ga", 0.6676, 0.1669, 0.0544], ["Ga", 0.8325, 0.5, 0.0545], ["Ga", 0.9993, 0.8329, 0.0543], ["Ga", 0.0009, 0.3328, 0.0539], ["N", 0.0, 0.5, 0.0674], ["N", 0.1667, 0.8333, 0.0674], ["N", 0.0, 0.0, 0.0674], ["N", 0.1667, 0.3333, 0.0674], ["N", 0.3333, 0.6667, 0.0674], ["N", 0.3333, 0.1667, 0.0674], ["N", 0.5, 0.5, 0.0674], ["N", 0.6667, 0.8333, 0.0674], ["N", 0.5, 0.0, 0.0674], ["N", 0.6667, 0.3333, 0.0674], ["N", 0.8333, 0.6667, 0.0674], ["N", 0.8333, 0.1667, 0.0674], ["Ga", 0.0, 0.5, 0.1082], ["Ga", 0.1667, 0.8333, 0.1082], ["Ga", 0.0, 0.0, 0.1082], ["Ga", 0.1667, 0.3333, 0.1082], ["Ga", 0.3333, 0.6667, 0.1082], ["Ga", 0.3333, 0.1667, 0.1082], ["Ga", 0.5, 0.5, 0.1082], ["Ga", 0.6667, 0.8333, 0.1082], ["Ga", 0.5, 0.0, 0.1082], ["Ga", 0.6667, 0.3333, 0.1082], ["Ga", 0.8333, 0.6667, 0.1082], ["Ga", 0.8333, 0.1667, 0.1082], ["N", 0.1667, 0.6667, 0.1216], ["N", 0.3333, 1.0, 0.1216], ["N", 0.1667, 0.1667, 0.1216], ["N", 0.3333, 0.5, 0.1216], ["N", 0.5, 0.8333, 0.1216], ["N", 0.5, 0.3333, 0.1216], ["N", 0.6667, 0.6667, 0.1216], ["N", 0.8333, 1.0, 0.1216], ["N", 0.6667, 0.1667, 0.1216], ["N", 0.8333, 0.5, 0.1216], ["N", 0.0, 0.8333, 0.1216], ["N", 1.0, 0.3333, 0.1216], ["Ga", 0.1667, 0.6667, 0.1623], ["Ga", 0.3333, 1.0, 0.1623], ["Ga", 0.1667, 0.1667, 0.1623], ["Ga", 0.3333, 0.5, 0.1623], ["Ga", 0.5, 0.8333, 0.1623], ["Ga", 0.5, 0.3333, 0.1623], ["Ga", 0.6667, 0.6667, 0.1623], ["Ga", 0.8333, 1.0, 0.1623], ["Ga", 0.6667, 0.1667, 0.1623], ["Ga", 0.8333, 0.5, 0.1623], ["Ga", 0.0, 0.8333, 0.1623], ["Ga", 1.0, 0.3333, 0.1623], ["N", 0.0, 0.5, 0.1757], ["N", 0.1667, 0.8333, 0.1757], ["N", 0.0, 0.0, 0.1757], ["N", 0.1667, 0.3333, 0.1757], ["N", 0.3333, 0.6667, 0.1757], ["N", 0.3333, 0.1667, 0.1757], ["N", 0.5, 0.5, 0.1757], ["N", 0.6667, 0.8333, 0.1757], ["N", 0.5, 0.0, 0.1757], ["N", 0.6667, 0.3333, 0.1757], ["N", 0.8333, 0.6667, 0.1757], ["N", 0.8333, 0.1667, 0.1757], ["Ga", 0.0, 0.5, 0.2164], ["Ga", 0.1667, 0.8333, 0.2164], ["Ga", 0.0, 0.0, 0.2164], ["Ga", 0.1667, 0.3333, 0.2164], ["Ga", 0.3333, 0.6667, 0.2164], ["Ga", 0.3333, 0.1667, 0.2164], ["Ga", 0.5, 0.5, 0.2164], ["Ga", 0.6667, 0.8333, 0.2164], ["Ga", 0.5, 0.0, 0.2164], ["Ga", 0.6667, 0.3333, 0.2164], ["Ga", 0.8333, 0.6667, 0.2164], ["Ga", 0.8333, 0.1667, 0.2164], ["N", 0.1667, 0.6667, 0.2298], ["N", 0.3333, 1.0, 0.2298], ["N", 0.1667, 0.1667, 0.2298], ["N", 0.3333, 0.5, 0.2298], ["N", 0.5, 0.8333, 0.2298], ["N", 0.5, 0.3333, 0.2298], ["N", 0.6667, 0.6667, 0.2298], ["N", 0.8333, 1.0, 0.2298], ["N", 0.6667, 0.1667, 0.2298], ["N", 0.8333, 0.5, 0.2298], ["N", 0.0, 0.8333, 0.2298], ["N", 1.0, 0.3333, 0.2298], ["H", 0.3333, 1.0, 0.251], ["H", 0.1667, 0.1667, 0.251], ["H", 0.3333, 0.5, 0.251], ["H", 0.5, 0.8333, 0.251], ["H", 0.6667, 0.6667, 0.251], ["H", 0.6667, 0.1667, 0.251], ["H", 0.8333, 0.5, 0.251], ["H", 0.0, 0.8333, 0.251], ["H", 1.0, 0.3333, 0.251], ["Al", 0.0181, 0.8053, 0.9441], ["O", 0.4411, 0.7324, 0.7566], ["O", 0.8304, 0.1776, 0.9616], ["O", 0.9826, 0.5782, 0.7025], ["Zn", 0.175, 0.6837, 0.6325], ["Al", 0.5253, 0.5554, 0.665], ["O", 0.5066, 0.0399, 0.9635], ["O", 0.6633, 0.9927, 0.7813], ["Al", 0.9365, 0.4065, 0.6918], ["O", 0.9699, 0.4923, 0.964], ["Al", 0.1166, 0.5721, 0.9417], ["O", 0.4102, 0.5736, 0.9136], ["Al", 0.929, 0.0576, 0.8341], ["O", 0.0836, 0.8089, 0.8132], ["O", 0.7559, 0.9483, 0.7197], ["O", 0.5558, 0.2452, 0.885], ["Zn", 0.979, 0.8872, 0.7975], ["O", 0.8067, 0.6374, 0.6207], ["O", 0.1644, 0.5887, 0.7768], ["O", 0.0001, 0.8659, 0.9099], ["Al", 0.6604, 0.4037, 0.8065], ["Zn", 0.7906, 0.6789, 0.892], ["Al", 0.7347, 0.3621, 0.8934], ["Al", 0.6747, 0.17, 0.9455], ["Zn", 0.4077, 0.5551, 0.7388], ["O", 0.0718, 0.3766, 0.6797], ["Zn", 0.0575, 0.7093, 0.736], ["O", 0.9478, 0.1126, 0.9196], ["O", 0.151, 0.7447, 0.858], ["O", 0.7981, 0.874, 0.8269], ["O", 0.0627, 0.6771, 0.9251], ["O", 0.4842, 0.3559, 0.8151], ["O", 0.8373, 0.1907, 0.6213], ["O", 0.6869, 0.2931, 0.8288], ["O", 0.4505, 0.4748, 0.6315], ["Zn", 0.8751, 0.6635, 0.6908], ["O", 0.3354, 0.0927, 0.7142], ["O", 0.4804, 0.7945, 0.8714], ["Al", 0.5296, 0.6788, 0.8876], ["O", 0.6794, 0.8375, 0.9618], ["Zn", 0.7653, 0.4726, 0.6424], ["O", 0.8765, 0.1894, 0.83], ["O", 0.1434, 0.8345, 0.6224], ["O", 0.2755, 0.3972, 0.7942], ["O", 0.9086, 0.5711, 0.7602], ["Zn", 0.1444, 0.4007, 0.7678], ["Al", 0.7183, 0.6878, 0.8353], ["O", 0.8448, 0.2668, 0.7159], ["O", 0.3377, 0.035, 0.8504], ["Zn", 0.0101, 0.3508, 0.6399], ["Zn", 0.9247, 0.9403, 0.7326], ["Zn", 0.5937, 0.6632, 0.9416], ["O", 0.6632, 0.328, 0.7752], ["O", 0.1571, 0.318, 0.6228], ["O", 0.9239, 0.818, 0.6669], ["O", 0.5432, 0.1623, 0.6696], ["O", 0.5959, 0.3129, 0.7227], ["Zn", 0.85, 0.0372, 0.6392], ["O", 0.756, 0.5105, 0.9129], ["Zn", 0.7607, 0.6327, 0.7632], ["Zn", 0.6112, 0.4802, 0.7108], ["O", 0.8098, 0.3132, 0.9229], ["Al", 0.8568, 0.3354, 0.8393], ["O", 0.6785, 0.3303, 0.9625], ["O", 0.9387, 0.3383, 0.7743], ["O", 0.479, 0.5471, 0.7012], ["Zn", 0.487, 0.2928, 0.7588], ["O", 0.5244, 0.4964, 0.7628], ["Zn", 0.226, 0.2048, 0.7949], ["Al", 0.1788, 0.146, 0.9474], ["Al", 0.295, 0.3079, 0.6387], ["O", 0.6415, 0.0425, 0.9187], ["O", 0.3499, 0.7038, 0.624], ["Al", 0.9451, 0.2659, 0.9301], ["O", 0.1954, 0.3039, 0.9613], ["O", 0.2734, 0.2826, 0.6757], ["O", 0.5765, 0.0451, 0.7179], ["Al", 0.2461, 0.9941, 0.7452], ["Zn", 0.8072, 0.166, 0.7906], ["O", 0.462, 0.5054, 0.962], ["Zn", 0.3903, 0.0758, 0.6438], ["Zn", 0.4593, 0.76, 0.8319], ["O", 0.5219, 0.0132, 0.6254], ["O", 0.1857, 0.853, 0.9634], ["O", 0.8267, 0.3566, 0.6627], ["O", 0.0779, 0.1266, 0.7084], ["Zn", 0.5751, 0.9219, 0.7462], ["O", 0.0048, 0.0563, 0.8648], ["O", 0.9939, 0.9953, 0.6236], ["O", 0.3079, 0.1336, 0.769], ["Zn", 0.5014, 0.212, 0.8437], ["Al", 0.0299, 0.0387, 0.8984], ["Al", 0.8202, 0.4846, 0.945], ["O", 0.0201, 0.5133, 0.622], ["O", 0.5399, 0.665, 0.8118], ["Zn", 0.6618, 0.7613, 0.7036], ["Al", 0.6894, 0.1887, 0.6459], ["Al", 0.513, 0.1517, 0.705], ["O", 0.0366, 0.9826, 0.9612], ["O", 0.8624, 0.6859, 0.855], ["Al", 0.9904, 0.6659, 0.8383], ["O", 0.863, 0.6625, 0.9612], ["O", 0.7597, 0.6721, 0.7214], ["Al", 0.3013, 0.4783, 0.942], ["Al", 0.2118, 0.1076, 0.6925], ["O", 0.2067, 0.1394, 0.9113], ["O", 0.2085, 0.0054, 0.665], ["O", 0.2176, 0.4056, 0.7313], ["O", 0.7361, 0.5877, 0.8068], ["Zn", 0.7533, 0.9553, 0.9287], ["O", 0.6563, 0.3002, 0.6214], ["Zn", 0.4894, 0.936, 0.8954], ["O", 0.6711, 0.5302, 0.6702], ["O", 0.6017, 0.6166, 0.8636], ["Al", 0.9884, 0.5126, 0.7844], ["O", 0.9518, 0.5063, 0.8204], ["O", 0.872, 0.3998, 0.8718], ["O", 0.6993, 0.8678, 0.6197], ["O", 0.5972, 0.7402, 0.6645], ["O", 0.0729, 0.8958, 0.7329], ["O", 0.2646, 0.85, 0.7532], ["O", 0.8392, 0.8363, 0.7691], ["Al", 0.1564, 0.3103, 0.7006], ["Al", 0.7439, 0.0889, 0.7038], ["O", 0.3324, 0.9553, 0.9125], ["Zn", 0.6913, 0.8415, 0.7908], ["O", 0.271, 0.609, 0.9614], ["Al", 0.2485, 0.8751, 0.8318], ["Al", 0.4583, 0.4887, 0.7979], ["Al", 0.3419, 0.9933, 0.9487], ["Zn", 0.7635, 0.7575, 0.642], ["Zn", 0.3559, 0.1251, 0.8908], ["Zn", 0.5316, 0.8436, 0.6397], ["Zn", 0.7836, 0.3493, 0.7451], ["Al", 0.0639, 0.9078, 0.644], ["O", 0.3264, 0.184, 0.622], ["O", 0.3245, 0.1376, 0.9614], ["O", 0.0412, 0.0816, 0.8055], ["O", 0.3496, 0.8213, 0.8109], ["O", 0.7394, 0.0713, 0.6673], ["O", 0.1113, 0.4226, 0.9268], ["Al", 0.3119, 0.7534, 0.7751], ["O", 0.6892, 0.7728, 0.9084], ["Zn", 0.1395, 0.8023, 0.8939]]}, "definitions": "The barrier for holes is the channel's valence edge less the insulator's, and that for electrons is the insulator's conduction edge less the channel's. By our own rule, the glass's valence edge passes over one filled level for every 20 anions, which in oxides usually puts it 0.2 to 0.7 eV under the highest, and with nitrogen can put it further. Its conduction edge passes over up to as many empty levels that are spread over fewer than ten atoms.", "run_times": ["r²SCAN and HSE06 on the channel's crystal (4 atoms): 11 s on 16 vCPUs (Intel Xeon).", "melt, quench and vibrations of the glass with PET-MAD, 6 runs (135 atoms): 1,698 to 4,208 s each on 4 vCPUs (AMD EPYC, Intel Xeon).", "r²SCAN relaxation of the glass in the DFT code, 6 runs (135 atoms): 118 to 865 s each on 16 vCPUs (AMD EPYC, Intel Xeon).", "levels of the glass in the DFT code, once with HSE06 and twice with dielectric-dependent PBE0, 6 runs (135 atoms): 339 to 530 s each on 16 vCPUs (AMD EPYC).", "melt and quench of the insulator on the channel with PET-MAD, 10 runs (312 atoms): 685 to 1,460 s each on 16 vCPUs (AMD EPYC, Intel Xeon).", "r²SCAN relaxation of the stack in the DFT code, 10 runs (402 atoms): 312 to 568 s each on 16 vCPUs (AMD EPYC, Intel Xeon)."]}